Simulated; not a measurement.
{"step": "Al(C2H5)3F* + RhF5* → Al(C2H5)2F* + Rh(C2H5)F5*", "face": "RhAl(110)", "about": "Part of a network of reactions for the thermal atomic layer deposition of RhAl on itself. The slab was cut from the crystal at rev-vdW-DF2's lattice (a = 2.990 Å), and is 6.4 Å thick, with its lowest 50% of atoms held and Al and Rh outermost. In rev-vdW-DF2 it had the lowest surface energy of 8 endings of 5 low-index faces that aren't polar, each in its smallest cell, at chemical potentials midway between those of the film's equilibria with its two neighbouring solids. In rev-vdW-DF2's tests of this slab with Cl, CO and an adatom, a finer k-mesh than the energies' moved an energy of adsorption by up to 0.04 eV (2.3%), a wider cell (where the site was the same) by 0.009 eV (0.5%), and more held layers by 0.06 eV (3.7%), where the percentages are of those energies' mean size.", "method": "Plane-wave PAW DFT in our DFT code. rev-vdW-DF2 made the structures and vibrations, from starts that learned potentials proposed, and r²SCAN+rVV10, optB88-vdW and RPBE are single points on those structures. optB88-vdW is close kin to rev-vdW-DF2, so their agreement shows little, and RPBE has no dispersion, so it binds large fragments too weakly. A star marks what is adsorbed. Each fragment is alone in its cell on a clean face, where a film that grows is crowded and rough. Energies are electronic, with no zero-point energy unless they say so. The slab is Al56Rh56, with its lowest 56 atoms held, in a cell of 1.77 nm² by 25 Å, with a dipole correction. Its k-mesh is 2×2 shifted for structures and 2×2 shifted for energies, which are extrapolated from a Gaussian smearing of 0.2 eV. Each energy had a search for lower electronic states. rev-vdW-DF2's also tested for a magnet, and the other methods have spin only where it found one. Wavenumbers are with the slab held still, so by the reduced mass the stretch of a bond to one of its atoms is too low, by up to about half where that atom is much the lighter. Reactants and products are each at their lowest found, and apart, from runs that aren't among those timed here. Atoms count as bonded within 1.22 times the sum of their covalent radii plus 0.1 Å, and hollows of different stacking aren't told apart.", "search": "The learned potential PET-MAD began 36 scans and 80 guesses with the bonds half made, and refined the lowest. Another learned potential climbed from 32 copies of the lowest tops. DFT tried 1 of the lowest paths, and a lower one may exist. Moves between sites and conformers are taken to be faster than the step. One calculator jumped between all these structures, which is the likely cause of any warning on its trajectory's energy.", "known_errors": ["Against 15 barriers of small molecules on Ru, Rh, Ir and NiAl, derived from measurements (three are those of functionals that match molecular beams, one of them RPBE), the mean absolute error was 0.41 eV (46% of the mean size) in rev-vdW-DF2, 0.50 (55%) in r²SCAN+rVV10, 0.35 (39%) in optB88-vdW and 0.16 (18%) in RPBE. On average rev-vdW-DF2 put the 7 from the gas 0.56 eV (77%) too low, the 5 splittings on the surface 0.29 eV (31%) too low and the 3 recombinations 0.28 eV (22%) too high. In rev-vdW-DF2, 29 differences between them of over 0.2 eV (0.87 on average) were 58% off, and 86% had the right sign. So rev-vdW-DF2 missed our pass mark (0.2 eV and 25%, with differences under 50% off and 85% right in sign). RPBE met it. Trends between faces are barely tested. No measured case had a halogen, a precursor or a large ligand, or was on Mo or a silicide.", "In all 26 whole reactions that were checked against tabulated enthalpies (of metal halides, carbonyls and RuO₄), all four methods put the way from the gaseous precursor to the film too far uphill, by a mean 1.6 to 1.9 eV a molecule (47% to 57% of the mean size). Their spread doesn't show this error, and how it's shared among the steps is unknown.", "A random 162 steps were searched again on PET-MAD alone, about three times as hard and from another seed. In rev-vdW-DF2 its top was over 0.1 eV lower (about 14% of a typical barrier) in 24, and that much higher in 11. Only 10 of the lower ones were converged saddles that lead to the products, and those were at most 0.5 eV lower.", "As a test of the program alone, VASP made r²SCAN+rVV10 single points on the same structures for 1099 steps of smaller fragments without spin. Its barriers differed from our DFT code's by a mean 0.004 eV (0.6% of their mean size), and by at most 0.03."], "outcome": "On the lowest proposed path DFT couldn't converge this step's saddle, so the barrier is only an estimate, which may be too high or too low. The top is no stationary point: DFT relaxed it with its reacting coordinates held where PET-MAD's path was highest, and with springs on any other bond within the adsorbate that was about to part. ", "in_rev-vdW-DF2": {"apart": {"Al(C2H5)3F*": "Al to 2 Al and 2 Rh; C to 1 Rh (×2); F to 1 Al", "RhF5*": "Rh to 1 Rh; F to 1 Al (×4)", "Al(C2H5)2F*": "Al to 2 Al and 2 Rh; C to 1 Rh; F to 1 Al"}, "at_the_top": {"bonds_to_the_slab_Å": {"H18–Rh(s)": [1.96], "F23–Al(s)": [1.81], "Rh24–Rh(s)": [3.05], "F25–Al(s)": [1.76], "F26–Al(s)": [1.75], "F28–Al(s)": [1.76]}, "own_bonds_Å": {"Al1–C2": 2.01, "C2–C5": 1.53, "Al1–C9": 2.01, "C9–C12": 1.52, "C12–H14": 1.15, "Al1–C16": 2.03, "C16–H18": 1.15, "C16–C19": 1.52, "Al1–F23": 1.84, "Rh24–F25": 2.27, "Rh24–F26": 2.27, "Rh24–F27": 1.89, "Rh24–F28": 2.27, "Rh24–F29": 1.89}, "bader_charge_e": -2.81, "bader_charges_e": {"Al1": 2.32, "C2": -0.66, "C5": 0.03, "C9": -0.6, "C12": 0.02, "C16": -0.57, "C19": 0.03, "F23": -0.94, "Rh24": 1.24, "F25": -0.83, "F26": -0.82, "F27": -0.54, "F28": -0.84, "F29": -0.53}, "work_function_eV": {"clean": 5.02, "with_it": 5.64}, "d_band_centre_of_the_bonded_atoms_when_clean_eV": -1.62, "moment_of_the_cell_μB": 0.77, "largest_move_of_a_slab_atom_Å": 0.21}}, "notes": ["Rh(C2H5)F5* has no energy, as it relaxed to Rh(C2H5)F3* + 2 F*.", "Whatever has over nine atoms other than H is in a wider cell than the rest. Each energy is taken against its own cell's clean slab."], "doubts": ["Some of these results are doubtful; see the notes after them."], "notes_on_the_results": {"doubts": ["Al(C2H5)3F* is 0.16 eV higher in rev-vdW-DF2 in the lowest pose found with no bond past the usual limit."]}, "run_times": ["a search for a fragment's poses with the learned potential PET-MAD (135 atoms): 1,493 s on 16 vCPUs (Intel Xeon).", "a search for a step's saddles with the learned potential PET-MAD (141 atoms): 7,810 s on 16 vCPUs (Intel Xeon).", "rev-vdW-DF2 search for a saddle and its ends in our DFT code, with the learned potential PET-MAD choosing the steps (141 atoms): 6,629 s on 16 vCPUs (AMD EPYC).", "rev-vdW-DF2 relaxation of a slab in our DFT code (112 atoms): 67 s on 16 vCPUs (AMD EPYC).", "rev-vdW-DF2 single point on a slab in our DFT code, with a search for lower electronic states, 3 runs (112 to 141 atoms): 44 to 496 s each on 16 vCPUs (AMD EPYC).", "r²SCAN+rVV10 single point on a slab in our DFT code, with a search for lower electronic states, 2 runs (112 to 141 atoms): 207 to 1,257 s each on 16 vCPUs (AMD EPYC, Intel Xeon).", "optB88-vdW single point on a slab in our DFT code, with a search for lower electronic states, 2 runs (112 to 141 atoms): 58 to 781 s each on 16 vCPUs (AMD EPYC, Intel Xeon).", "RPBE single point on a slab in our DFT code, with a search for lower electronic states, 2 runs (112 to 141 atoms): 45 to 295 s each on 16 vCPUs (AMD EPYC).", "searches for saddles and their ends with a learned potential, and not DFT (141 atoms): 65 s on one shared H100.", "rev-vdW-DF2 force constants of an adsorbate by finite differences in our DFT code, 5 runs (141 atoms): 1,439 to 1,933 s each on 16 vCPUs (AMD EPYC)."]}